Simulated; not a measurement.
{"formula": "Li2Si3O7", "space_group": "Pbcm", "property": "dielectric response", "method": {"name": "r²SCAN perturbation theory, at 0 K", "program": "dft", "known_error": "In our tests against measurements, in r²SCAN, electronic permittivities of main-group and closed-shell compounds were typically 4% too high (65 crystals), and static ones under 20 were 4% off (85, mostly measured at room temperature)."}, "notes": ["The indices and the reflectance, at normal incidence, hold well below the gap and above the vibrations, and the polarisability is by Clausius and Mossotti's relation. A single permittivity is a mean over directions, and the single index and the reflectance follow from the mean electronic permittivity. The principal indices are listed lowest first, and the birefringence is their spread.", "Tensors have x along a and y in the plane of a and b, and a Born tensor is that of the atom at its site's listed position, with a row for each direction of the field. An element's sites are numbered in the structure's order.", "The listed frequencies are harmonic, at Γ and transverse, with each degenerate set given once. Stability away from Γ wasn't calculated.", "The remaining notes are on the crystal's structure and ground state.", "The gap in r²SCAN is typically 20 to 30% too narrow, by our tests."], "values": {"static_permittivity": 4.65, "electronic_permittivity": 2.36, "ionic_permittivity": 2.28, "refractive_index": 1.54, "principal_refractive_indices": [1.531, 1.539, 1.543], "birefringence": 0.012, "reflectance_below_the_gap": 0.045, "electronic_polarisability_Å3_per_formula_unit": 10.7, "static_permittivity_tensor": [[4.35, 0, 0], [0, 4.95, 0], [0, 0, 4.64]], "electronic_permittivity_tensor": [[2.34, 0, 0], [0, 2.38, 0], [0, 0, 2.37]], "born_charges_e": [{"site": "Li", "mean": 1.03, "tensor": [[1.07, 0.02, 0.01], [-0.02, 1.03, 0], [0.01, 0, 1.0]]}, {"site": "Si1", "mean": 3.35, "tensor": [[3.21, -0.29, 0], [0.26, 3.3, 0], [0, 0, 3.55]]}, {"site": "Si2", "mean": 3.13, "tensor": [[3.02, 0.25, -0.25], [-0.18, 3.22, 0.07], [0.04, 0, 3.16]]}, {"site": "O1", "mean": -1.67, "tensor": [[-1.65, 0.74, 0], [0.76, -2.23, 0], [0, 0, -1.12]]}, {"site": "O2", "mean": -1.6, "tensor": [[-1.73, 0.13, -0.31], [0.08, -1.45, 0.13], [-0.36, 0.16, -1.63]]}, {"site": "O3", "mean": -1.7, "tensor": [[-1.38, 0.05, 0.78], [0.03, -1.08, -0.05], [0.66, -0.09, -2.64]]}, {"site": "O4", "mean": -1.71, "tensor": [[-1.76, 0.6, -0.1], [0.63, -2.25, -0.05], [-0.12, -0.09, -1.11]]}], "infrared_active_frequencies_cm-1": [58, 113, 128, 153, 157, 183, 203, 216, 225, 246, 259, 334, 338, 340, 363, 363, 385, 395, 397, 409, 424, 426, 434, 448, 449, 455, 465, 473, 477, 486, 524, 547, 548, 584, 588, 652, 660, 766, 790, 792, 800, 928, 978, 1027, 1057, 1057, 1083, 1108, 1153, 1164, 1232], "permittivity_that_each_adds": [0.0, 0.02, 0.0, 0.01, 0.01, 0.01, 0.0, 0.0, 0.02, 0.0, 0.0, 0.0, 0.01, 0.0, 0.12, 0.0, 0.0, 0.02, 0.0, 0.15, 0.03, 0.16, 0.17, 0.04, 0.06, 0.02, 0.01, 0.16, 0.14, 0.3, 0.09, 0.0, 0.0, 0.06, 0.0, 0.0, 0.0, 0.04, 0.02, 0.0, 0.02, 0.13, 0.03, 0.13, 0.08, 0.06, 0.01, 0.02, 0.0, 0.09, 0.0], "other_optical_frequencies_cm-1": [65, 69, 71, 76, 78, 115, 116, 118, 133, 145, 151, 168, 184, 193, 217, 234, 250, 261, 275, 280, 286, 291, 308, 316, 330, 330, 353, 357, 358, 360, 368, 371, 374, 375, 386, 391, 394, 403, 412, 421, 424, 424, 427, 432, 440, 455, 462, 464, 464, 481, 491, 493, 494, 497, 504, 515, 554, 555, 567, 567, 588, 592, 643, 651, 709, 709, 762, 764, 769, 791, 803, 804, 928, 928, 928, 976, 977, 977, 1027, 1030, 1031, 1057, 1098, 1100, 1107, 1117, 1118, 1153, 1232, 1264], "highest_polar_longitudinal_frequency_cm-1": 1265}, "structure": {"cell": {"a": 5.977, "b": 4.87, "c": 19.673}, "sites": [["Li", "8e", 0.1446, 0.0595, 0.0438], ["Si", "4d", 0.1514, 0.5824, 0.25], ["Si", "8e", 0.3536, 0.5546, 0.1039], ["O", "4d", 0.0758, 0.9011, 0.25], ["O", "8e", 0.1602, 0.0458, 0.5552], ["O", "8e", 0.2995, 0.5154, 0.1839], ["O", "8e", 0.4121, 0.6186, 0.5899]], "relaxed_in": "r²SCAN", "starting_structure": "a measured one from the Crystallography Open Database"}, "ground_state": {"method": "r²SCAN", "program": "dft", "energy_above_hull_meV_per_atom": 1, "magnetic_order": "none"}, "notes_on_the_results": {"notes": ["Of the 2.28 that the ions add to the mean permittivity, 0.30 comes from the vibration at 486 cm⁻¹ (kinetic energy 52% Li, 34% O and 14% Si). The lowest vibration that adds 0.1 or more is at 363 cm⁻¹ (50% O and 42% Li), and adds 0.12. The polar vibrations' mean frequency, weighted by what each adds and taken over inverse squares, is 511 cm⁻¹. That leaves out those under 363 cm⁻¹, which together add only 0.09.", "The lowest optical vibration's kinetic energy is 59% O and 32% Si, and the highest one's 69% O and 31% Si.", "The structure's symmetry forbids piezoelectricity."]}, "run_times": {"this_property": ["r²SCAN DFPT Γ-point phonons, permittivity and Born charges with their ground state (48 atoms, 16 k-points, further k-points of its own for the field's response): 66 s on 16 vCPUs (AMD EPYC)."]}}